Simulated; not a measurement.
{"material": "monolayer SnS₂ on ZrSiS", "family": "contacts to monolayer semiconductors", "design": {"channel": "SnS2", "contact": "ZrSiS", "face": null}, "system": "monolayer SnS₂ on ZrSiS", "channel": "SnS₂", "contact": "ZrSiS", "contact_structure": "ZrSiS type", "contact_face": "(001)", "method": "One unstrained sheet on a slab of the contact, relaxed in r²SCAN+rVV10 by our DFT code, with 0.1 eV of Gaussian smearing, from a structure that the learned potential PET-MAD had chosen and relaxed. The free sheet's HSE06 band edges, with spin–orbit shifts from r²SCAN in VASP, are placed by the electrostatic potential at the sheet's innermost atoms. The values are the cells' weighted mean.", "check_against_measurements": {"summary": "Against published spectra of 18 monolayers on clean conductors (such as those of Bruix et al.), hole barriers were 0.20 eV off (root mean square, and 0.64 at worst), and the change from one channel to another 0.13 eV off, while three monolayer transistors' electron barriers (Xing et al. and Liu et al.) were 0.16 to 0.63 eV under the calculated ones. The change from one contact to another is much less sure: in those spectra it was 0.23 eV off, no better than predicting no change (0.20), and in devices, mostly of thicker flakes that were calculated as one sheet, it was 0.34 eV off against 0.42, a gain that rests on one laboratory's series, with only 5 of 14 large calculated changes measured at half their size or more. One more measured contact gave no result, as its relaxation didn't settle. A later comparison, with one spectrum each of MoSSe, WSSe, PtTe₂, phosphorene, arsenene and PbI₂ (such as that of Sakano et al.), was worse: their hole barriers were 0.38 eV off (0.73 for phosphorene), and a change of channel 0.41 eV, against 0.73 for predicting none. Beyond those, only the dichalcogenides of Mo and W, PtSe₂, InSe and GaSe were compared. The other properties, the metallic compounds and most of the other contacts weren't.", "properties": {"electron barrier": {"bar": "missed, with an error of 0.23 eV in a change of contact in spectra, against 0.20 for predicting no change, though it met the bar in devices and, over all the spectra, for a change of channel", "least_change_taken_as_resolved": "0.45 eV"}, "hole barrier": {"bar": "missed, with an error of 0.23 eV in a change of contact in spectra, against 0.20 for predicting no change, though it met the bar in devices and, over all the spectra, for a change of channel", "least_change_taken_as_resolved": "0.45 eV"}}, "failed": {"a barrier's change between two contacts, against spectra": "an error in a change of 0.23 eV, against a bar of 0.40 and 0.20 for predicting no change, though it beat that against devices"}}, "limits": "This is an ideal, clean and static contact to an undoped sheet, unlike a metal that is evaporated straight onto one. The free sheet's edges are moved rigidly, which leaves out the contact's screening of the gap and the mixing of their states. Barriers read from transistors can be far lower. Only pure Fe, Co and Ni have spin, and no charge density wave is looked for, though a contact's free top layer can relax into one. The sheet can shift one thin slab's work function by up to about 0.3 eV.", "definitions": "The electron barrier is the sheet's conduction edge less the Fermi level, and the hole barrier the Fermi level less its valence edge. The spacing is between the two facing planes of atoms. The work of separation parts the two without letting either relax.", "free_sheet": {"structure": "1T", "lattice_A": [3.655, 3.655], "ionisation_energy_eV": 7.399, "electron_affinity_eV": 4.935}, "values": {"electron_barrier_eV": 0.278, "hole_barrier_eV": 2.185, "work_function_of_slab_underside_eV": 4.826, "vacuum_level_change_on_adding_sheet_eV": 0.39, "rigid_work_of_separation_J_per_m2": 0.247, "spacing_between_outer_planes_A": 3.332}, "cells": [{"contact_thickness": "2 layers", "contact_strains": [0.0309, -0.026], "area_A2": 138.85, "weight": 1, "values": {"electron_barrier_eV": 0.278, "hole_barrier_eV": 2.185, "work_function_of_slab_underside_eV": 4.826, "vacuum_level_change_on_adding_sheet_eV": 0.39, "rigid_work_of_separation_J_per_m2": 0.247, "spacing_between_outer_planes_A": 3.332}, "largest_force_eV_per_A": 0.021, "structure_from_learned_potential": {"cell_A": [[-10.966, 0.0, 0.0], [3.655, -12.662, 0.0], [0.0, 0.0, 34.707]], "symbols": ["Sn", "S", "S", "Sn", "S", "S", "Sn", "S", "S", "Sn", "S", "S", "Sn", "S", "S", "Sn", "S", "S", "Sn", "S", "S", "Sn", "S", "S", "Sn", "S", "S", "Sn", "S", "S", "Sn", "S", "S", "Sn", "S", "S", "S", "S", "S", "S", "S", "S", "S", "S", "S", "S", "S", "Zr", "Zr", "Zr", "Zr", "Zr", "Zr", "Zr", "Zr", "Zr", "Zr", "Zr", "Si", "Si", "Si", "Si", "Si", "Si", "Si", "Si", "Si", "Si", "Si", "Si", "Si", "Si", "Si", "Si", "Si", "Si", "Si", "Si", "Si", "Si", "Zr", "Zr", "Zr", "Zr", "Zr", "Zr", "Zr", "Zr", "Zr", "Zr", "Zr", "S", "S", "S", "S", "S", "S", "S", "S", "S", "S", "S", "S", "S", "S", "S", "S", "S", "S", "S", "S", "S", "S", "Zr", "Zr", "Zr", "Zr", "Zr", "Zr", "Zr", "Zr", "Zr", "Zr", "Zr", "Si", "Si", "Si", "Si", "Si", "Si", "Si", "Si", "Si", "Si", "Si", "Si", "Si", "Si", "Si", "Si", "Si", "Si", "Si", "Si", "Si", "Si", "Zr", "Zr", "Zr", "Zr", "Zr", "Zr", "Zr", "Zr", "Zr", "Zr", "Zr", "S", "S", "S", "S", "S", "S", "S", "S", "S", "S", "S"], "positions_A": [[-7.242, -14.888, 26.146], [-7.263, -12.787, 27.631], [-5.424, -13.824, 24.697], [-9.079, -11.709, 26.168], [-9.057, -9.618, 27.676], [-7.251, -10.652, 24.716], [-10.891, -8.547, 26.257], [-10.891, -6.421, 27.679], [-9.06, -7.493, 24.752], [-3.583, -14.88, 26.159], [-3.598, -12.794, 27.658], [-1.771, -13.786, 24.686], [-5.426, -11.719, 26.209], [-5.43, -9.61, 27.682], [-3.605, -10.66, 24.759], [-7.236, -8.547, 26.206], [-7.214, -6.422, 27.648], [-5.392, -7.516, 24.721], [-9.053, -5.384, 26.2], [-9.066, -3.266, 27.63], [-7.224, -4.326, 24.689], [0.072, -14.877, 26.111], [0.078, -12.792, 27.627], [1.894, -13.814, 24.653], [-1.767, -11.712, 26.221], [-1.768, -9.616, 27.707], [0.044, -10.624, 24.746], [-3.585, -8.553, 26.242], [-3.586, -6.414, 27.652], [-1.744, -7.528, 24.763], [-5.398, -5.383, 26.149], [-5.39, -3.265, 27.598], [-3.558, -4.349, 24.659], [-1.746, -5.391, 26.181], [-1.763, -3.26, 27.602], [0.091, -4.361, 24.7], [1.323, -8.069, 21.355], [0.342, -11.523, 21.359], [0.014, 0.002, 21.372], [-0.996, -3.446, 21.369], [-1.998, -6.896, 21.353], [-2.978, -10.355, 21.351], [-4.318, -2.308, 21.371], [-5.324, -5.754, 21.373], [-6.309, -9.207, 21.372], [-7.633, -1.152, 21.368], [-8.649, -4.609, 21.367], [-0.827, -9.209, 20.402], [-5.476, -0.002, 20.411], [-2.153, -1.152, 20.421], [-3.157, -4.602, 20.42], [-4.154, -8.054, 20.408], [-5.142, -11.508, 20.407], [-6.48, -3.456, 20.414], [-7.479, -6.907, 20.41], [2.499, -10.361, 20.41], [-9.797, -2.3, 20.412], [0.164, -5.753, 20.407], [0.833, -9.786, 18.239], [-3.818, -0.578, 18.243], [-0.497, -1.726, 18.243], [-1.497, -5.178, 18.242], [-2.492, -8.632, 18.238], [-3.486, -12.088, 18.24], [-4.818, -4.029, 18.244], [-5.816, -7.481, 18.241], [-6.81, -10.936, 18.241], [-8.14, -2.878, 18.242], [1.827, -6.331, 18.24], [-0.332, -7.481, 18.246], [-1.328, -10.936, 18.247], [1.996, -12.088, 18.25], [-2.658, -2.877, 18.252], [-3.656, -6.328, 18.25], [-4.652, -9.782, 18.248], [-5.98, -1.727, 18.25], [-6.979, -5.18, 18.25], [-7.974, -8.633, 18.249], [-9.302, -0.575, 18.249], [0.665, -4.027, 18.249], [1.329, -8.058, 16.075], [0.332, -11.511, 16.075], [0.0, 0.0, 16.075], [-0.997, -3.453, 16.075], [-1.994, -6.906, 16.075], [-2.991, -10.36, 16.075], [-4.32, -2.302, 16.075], [-5.317, -5.756, 16.075], [-6.314, -9.209, 16.075], [-7.643, -1.151, 16.075], [-8.64, -4.604, 16.075], [-0.831, -9.209, 15.18], [-5.483, 0.0, 15.18], [-2.16, -1.151, 15.18], [-3.157, -4.604, 15.18], [-4.154, -8.058, 15.18], [-5.15, -11.511, 15.18], [-6.48, -3.453, 15.18], [-7.477, -6.906, 15.18], [2.492, -10.36, 15.18], [-9.803, -2.302, 15.18], [0.166, -5.756, 15.18], [1.329, -8.058, 13.198], [0.332, -11.511, 13.198], [0.0, 0.0, 13.198], [-0.997, -3.453, 13.198], [-1.994, -6.906, 13.198], [-2.991, -10.36, 13.198], [-4.32, -2.302, 13.198], [-5.317, -5.756, 13.198], [-6.314, -9.209, 13.198], [-7.643, -1.151, 13.198], [-8.64, -4.604, 13.198], [-0.831, -9.209, 12.304], [-5.483, 0.0, 12.304], [-2.16, -1.151, 12.304], [-3.157, -4.604, 12.304], [-4.154, -8.058, 12.304], [-5.15, -11.511, 12.304], [-6.48, -3.453, 12.304], [-7.477, -6.906, 12.304], [2.492, -10.36, 12.304], [-9.803, -2.302, 12.304], [0.166, -5.756, 12.304], [0.831, -9.784, 10.132], [-3.821, -0.576, 10.132], [-0.498, -1.727, 10.132], [-1.495, -5.18, 10.132], [-2.492, -8.633, 10.132], [-3.489, -12.086, 10.132], [-4.818, -4.029, 10.132], [-5.815, -7.482, 10.132], [-6.812, -10.935, 10.132], [-8.141, -2.878, 10.132], [1.828, -6.331, 10.132], [-0.332, -7.482, 10.132], [-1.329, -10.935, 10.132], [1.994, -12.086, 10.132], [-2.658, -2.878, 10.132], [-3.655, -6.331, 10.132], [-4.652, -9.784, 10.132], [-5.981, -1.727, 10.132], [-6.978, -5.18, 10.132], [-7.975, -8.633, 10.132], [-9.304, -0.576, 10.132], [0.665, -4.029, 10.132], [1.329, -8.058, 7.964], [0.332, -11.511, 7.964], [0.0, 0.0, 7.964], [-0.997, -3.453, 7.964], [-1.994, -6.906, 7.964], [-2.991, -10.36, 7.964], [-4.32, -2.302, 7.964], [-5.317, -5.756, 7.964], [-6.314, -9.209, 7.964], [-7.643, -1.151, 7.964], [-8.64, -4.604, 7.964], [-0.831, -9.209, 7.0], [-5.483, 0.0, 7.0], [-2.16, -1.151, 7.0], [-3.157, -4.604, 7.0], [-4.154, -8.058, 7.0], [-5.15, -11.511, 7.0], [-6.48, -3.453, 7.0], [-7.477, -6.906, 7.0], [2.492, -10.36, 7.0], [-9.803, -2.302, 7.0], [0.166, -5.756, 7.0]]}, "structure_after_dft": {"cell_A": [[-10.966, 0.0, 0.0], [3.655, -12.662, 0.0], [0.0, 0.0, 34.707]], "symbols": ["Sn", "S", "S", "Sn", "S", "S", "Sn", "S", "S", "Sn", "S", "S", "Sn", "S", "S", "Sn", "S", "S", "Sn", "S", "S", "Sn", "S", "S", "Sn", "S", "S", "Sn", "S", "S", "Sn", "S", "S", "Sn", "S", "S", "S", "S", "S", "S", "S", "S", "S", "S", "S", "S", "S", "Zr", "Zr", "Zr", "Zr", "Zr", "Zr", "Zr", "Zr", "Zr", "Zr", "Zr", "Si", "Si", "Si", "Si", "Si", "Si", "Si", "Si", "Si", "Si", "Si", "Si", "Si", "Si", "Si", "Si", "Si", "Si", "Si", "Si", "Si", "Si", "Zr", "Zr", "Zr", "Zr", "Zr", "Zr", "Zr", "Zr", "Zr", "Zr", "Zr", "S", "S", "S", "S", "S", "S", "S", "S", "S", "S", "S", "S", "S", "S", "S", "S", "S", "S", "S", "S", "S", "S", "Zr", "Zr", "Zr", "Zr", "Zr", "Zr", "Zr", "Zr", "Zr", "Zr", "Zr", "Si", "Si", "Si", "Si", "Si", "Si", "Si", "Si", "Si", "Si", "Si", "Si", "Si", "Si", "Si", "Si", "Si", "Si", "Si", "Si", "Si", "Si", "Zr", "Zr", "Zr", "Zr", "Zr", "Zr", "Zr", "Zr", "Zr", "Zr", "Zr", "S", "S", "S", "S", "S", "S", "S", "S", "S", "S", "S"], "positions_A": [[-7.241, -14.887, 26.125], [-7.26, -12.791, 27.621], [-5.426, -13.82, 24.68], [-9.076, -11.71, 26.16], [-9.056, -9.618, 27.673], [-7.251, -10.65, 24.712], [-10.894, -8.548, 26.251], [-10.893, -6.416, 27.667], [-9.06, -7.495, 24.746], [-3.583, -14.879, 26.137], [-3.595, -12.797, 27.645], [-1.772, -13.782, 24.67], [-5.426, -11.719, 26.198], [-5.429, -9.61, 27.678], [-3.609, -10.661, 24.752], [-7.238, -8.546, 26.202], [-7.214, -6.416, 27.641], [-5.397, -7.52, 24.715], [-9.055, -5.384, 26.182], [-9.064, -3.263, 27.611], [-7.224, -4.327, 24.675], [0.072, -14.877, 26.092], [0.08, -12.794, 27.614], [1.893, -13.811, 24.641], [-1.766, -11.712, 26.206], [-1.769, -9.619, 27.701], [0.047, -10.62, 24.74], [-3.588, -8.554, 26.233], [-3.584, -6.411, 27.64], [-1.747, -7.536, 24.754], [-5.4, -5.383, 26.134], [-5.388, -3.262, 27.582], [-3.562, -4.351, 24.645], [-1.748, -5.391, 26.16], [-1.76, -3.26, 27.584], [0.091, -4.364, 24.683], [1.32, -8.069, 21.356], [0.34, -11.527, 21.359], [0.01, 0.001, 21.383], [-1.002, -3.443, 21.371], [-2.001, -6.892, 21.352], [-2.978, -10.353, 21.354], [-4.317, -2.308, 21.375], [-5.326, -5.751, 21.381], [-6.31, -9.206, 21.379], [-7.632, -1.151, 21.374], [-8.652, -4.607, 21.373], [-0.83, -9.209, 20.394], [-5.479, -0.002, 20.403], [-2.157, -1.152, 20.412], [-3.16, -4.602, 20.41], [-4.156, -8.054, 20.404], [-5.148, -11.51, 20.407], [-6.48, -3.454, 20.41], [-7.478, -6.906, 20.407], [2.495, -10.362, 20.406], [-9.802, -2.302, 20.41], [0.164, -5.754, 20.4], [0.833, -9.786, 18.235], [-3.819, -0.578, 18.238], [-0.498, -1.726, 18.24], [-1.498, -5.177, 18.237], [-2.493, -8.632, 18.235], [-3.488, -12.087, 18.238], [-4.819, -4.028, 18.239], [-5.816, -7.481, 18.238], [-6.811, -10.936, 18.239], [-8.141, -2.878, 18.24], [1.827, -6.331, 18.237], [-0.333, -7.481, 18.243], [-1.328, -10.937, 18.243], [1.995, -12.088, 18.247], [-2.658, -2.877, 18.248], [-3.657, -6.328, 18.246], [-4.652, -9.784, 18.246], [-5.98, -1.728, 18.247], [-6.979, -5.179, 18.248], [-7.974, -8.634, 18.247], [-9.303, -0.575, 18.248], [0.664, -4.027, 18.246], [1.329, -8.058, 16.057], [0.332, -11.511, 16.057], [0.0, 0.0, 16.057], [-0.997, -3.453, 16.057], [-1.994, -6.906, 16.057], [-2.991, -10.36, 16.057], [-4.32, -2.302, 16.057], [-5.317, -5.756, 16.057], [-6.314, -9.209, 16.057], [-7.643, -1.151, 16.057], [-8.64, -4.604, 16.057], [-0.831, -9.209, 15.177], [-5.483, 0.0, 15.177], [-2.16, -1.151, 15.177], [-3.157, -4.604, 15.177], [-4.154, -8.058, 15.177], [-5.15, -11.511, 15.177], [-6.48, -3.453, 15.177], [-7.477, -6.906, 15.177], [2.492, -10.36, 15.177], [-9.803, -2.302, 15.177], [0.166, -5.756, 15.177], [1.329, -8.058, 13.209], [0.332, -11.511, 13.209], [0.0, 0.0, 13.209], [-0.997, -3.453, 13.209], [-1.994, -6.906, 13.209], [-2.991, -10.36, 13.209], [-4.32, -2.302, 13.209], [-5.317, -5.756, 13.209], [-6.314, -9.209, 13.209], [-7.643, -1.151, 13.209], [-8.64, -4.604, 13.209], [-0.831, -9.209, 12.33], [-5.483, 0.0, 12.33], [-2.16, -1.151, 12.33], [-3.157, -4.604, 12.33], [-4.154, -8.058, 12.33], [-5.15, -11.511, 12.33], [-6.48, -3.453, 12.33], [-7.477, -6.906, 12.33], [2.492, -10.36, 12.33], [-9.803, -2.302, 12.33], [0.166, -5.756, 12.33], [0.831, -9.784, 10.145], [-3.821, -0.576, 10.145], [-0.498, -1.727, 10.145], [-1.495, -5.18, 10.145], [-2.492, -8.633, 10.145], [-3.489, -12.086, 10.145], [-4.818, -4.029, 10.145], [-5.815, -7.482, 10.145], [-6.812, -10.935, 10.145], [-8.141, -2.878, 10.145], [1.828, -6.331, 10.145], [-0.332, -7.482, 10.145], [-1.329, -10.935, 10.145], [1.994, -12.086, 10.145], [-2.658, -2.878, 10.145], [-3.655, -6.331, 10.145], [-4.652, -9.784, 10.145], [-5.981, -1.727, 10.145], [-6.978, -5.18, 10.145], [-7.975, -8.633, 10.145], [-9.304, -0.576, 10.145], [0.665, -4.029, 10.145], [1.329, -8.058, 7.985], [0.332, -11.511, 7.985], [0.0, 0.0, 7.985], [-0.997, -3.453, 7.985], [-1.994, -6.906, 7.985], [-2.991, -10.36, 7.985], [-4.32, -2.302, 7.985], [-5.317, -5.756, 7.985], [-6.314, -9.209, 7.985], [-7.643, -1.151, 7.985], [-8.64, -4.604, 7.985], [-0.831, -9.209, 7.005], [-5.483, 0.0, 7.005], [-2.16, -1.151, 7.005], [-3.157, -4.604, 7.005], [-4.154, -8.058, 7.005], [-5.15, -11.511, 7.005], [-6.48, -3.453, 7.005], [-7.477, -6.906, 7.005], [2.492, -10.36, 7.005], [-9.803, -2.302, 7.005], [0.166, -5.756, 7.005]]}}], "notes_on_the_results": {"notes": ["in the slab's own method the sheet's conduction edge lies at +0.05 eV from the Fermi level, so with 0.1 eV of smearing electrons enter that band and hold the Fermi level there; the electron barrier uses HSE06's edge with its spin–orbit shift, which lies at +0.23 eV from that one"]}, "run_times": ["starting structure from the learned potential PET-MAD (168 atoms): 46 s on 16 vCPUs (AMD EPYC).", "r²SCAN+rVV10 relaxation in our DFT code (168 atoms): 293 s on 60 vCPUs (AMD EPYC).", "r²SCAN+rVV10 single point in our DFT code (168 atoms): 479 s on 60 vCPUs (Intel Xeon).", "r²SCAN+rVV10 single points on the whole and its two parts in our DFT code (168 atoms): 553 s on 60 vCPUs (AMD EPYC)."]}